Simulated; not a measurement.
{"step": "HCOOH* → HCOO* + H*", "covered_by": "F*, 12 in the cell, or 10.8 a nm²", "face": "Mo(321)", "about": "Part of a network of reactions for the thermal atomic layer deposition of Mo on itself. The slab was cut from the crystal at rev-vdW-DF2's lattice (a = 3.149 Å), and is 8.2 Å thick, with its lowest 45% of atoms held. It has narrow (110) terraces, between close-packed steps. In rev-vdW-DF2's tests of this slab with Cl, CO and an adatom, a finer k-mesh than the energies' moved an energy of adsorption by up to 0.02 eV (0.9%), a wider cell (where the site was the same) by 0.010 eV (0.5%), and more held layers by 0.007 eV (0.4%), where the percentages are of those energies' mean size.", "method": "Plane-wave PAW DFT in our DFT code. rev-vdW-DF2 made the structures and vibrations, from starts that learned potentials proposed, and r²SCAN+rVV10, optB88-vdW and RPBE are single points on those structures. optB88-vdW is close kin to rev-vdW-DF2, so their agreement shows little. RPBE has no dispersion, so it binds large fragments too weakly, to the slab and to each other. A star marks what is adsorbed. Energies are electronic, with no zero-point energy unless they say so. PET-MAD ran with D3 dispersion. The slab is Mo66, with its lowest 30 atoms held, in a cell of 1.11 nm² by 25 Å, with a dipole correction. Its k-mesh is 2×2 shifted for structures and 3×3 for energies, which are extrapolated from a Gaussian smearing of 0.2 eV. Each energy had a search for lower electronic states. rev-vdW-DF2's also tested for a magnet, and the other methods have spin only where it found one. In a bond or a structure the slab's atoms are marked (s) and the layer's (l), and z is from the slab's highest atom under the layer alone. Atoms count as bonded within 1.22 times the sum of their covalent radii plus 0.1 Å, and hollows of different stacking aren't told apart. Wavenumbers are with the slab held still, so by the reduced mass the stretch of a bond to one of its atoms is too low, by up to about half where that atom is much the lighter. The layer is held still too, so the stretch of a heavy atom's bond to one of its light atoms can be several times too low. The layer's copies are spectators, and whatever the equation names is added to them. Every structure has that same count, which stay whole on the slab but are arranged anew, and its energy is taken against the layer alone, as its own search arranged it, which needn't be the lowest way. What is added can squeeze the spectators into the rest of a small cell, which can cost more than on a wide face at this coverage. Only a metal atom that is added, bare or in a complex, may bond to spectators, and not if one of its ligands is their like. Any other bond to one counts as another species, and so as another step. Whether such a layer would form, or last at a process's temperature, isn't tested here. Each reactant and product is at its lowest found, in a cell of its own with the whole layer.", "the_layer_alone_in_rev-vdW-DF2": {"copies_by_their_bonds": {"F to 2 Mo": 6, "F to 3 Mo": 6}}, "search": "The learned potential PET-MAD began 18 scans and 40 guesses with the bonds half made, tried tops in 64 further arrangements of the spectators, and refined the lowest. DFT tried 3 of its lowest paths, and a lower one may exist. Moves between sites, of the spectators too, are taken to be faster than the step.", "known_errors": ["Against 15 barriers of small molecules on Ru, Rh, Ir and NiAl, derived from measurements (three are those of functionals that match molecular beams, one of them RPBE), the mean absolute error was 0.41 eV (46% of the mean size) in rev-vdW-DF2, 0.50 (55%) in r²SCAN+rVV10, 0.35 (39%) in optB88-vdW and 0.16 (18%) in RPBE. On average rev-vdW-DF2 put the 7 from the gas 0.56 eV (77%) too low, the 5 splittings on the surface 0.29 eV (31%) too low and the 3 recombinations 0.28 eV (22%) too high. In rev-vdW-DF2, 29 differences between them of over 0.2 eV (0.87 on average) were 58% off, and 86% had the right sign. So rev-vdW-DF2 missed our pass mark (0.2 eV and 25%, with differences under 50% off and 85% right in sign). RPBE met it. Trends between faces are barely tested. No measured case had a halogen, a precursor or a large ligand, or was on Mo or a silicide.", "That check is of clean faces. Among spectators only two values were checked, water's binding among O on Ru and CO's barrier to burning among O on Rh (with 0.44 of a layer, against the measured 0.5), and the mean absolute error was 0.18 eV (20% of the mean size) in rev-vdW-DF2, 0.33 (37%) in r²SCAN+rVV10, 0.18 (21%) in optB88-vdW and 0.27 (30%) in RPBE. These are too few for a pass.", "A lower arrangement may exist. A fragment that is no step's reactant has seldom had such a start.", "Of 161 random states and tops on covered faces, a search twice as long from another seed found one lower by over 0.1 eV for 29 (18%), by 1.12 eV at most, and only a higher one for 25. It found one for 1 of the 2 that had none.", "In 14 random cases with no spin in the narrower cells, VASP's r²SCAN+rVV10 gave the saddles' heights over their two ends within 0.008 eV of this program's on average (1.0% of their mean size), and 0.04 eV at worst."], "outcome": "The top is a saddle that was converged on DFT's forces, with a negative curvature along its mode. DFT relaxations from its two sides gave the structures before and after it. Those could stop at 0.05 eV/Å, so either may be a shelf and no true minimum.", "top_above_the_reactants_eV": {"covered": {"rev-vdW-DF2": 0.7, "r²SCAN+rVV10": 0.73, "optB88-vdW": 0.76, "RPBE": 0.88, "range": "0.18 eV, 23% of their mean size (0.06 eV without RPBE)"}, "clean": {"rev-vdW-DF2": 0.6, "r²SCAN+rVV10": 0.63, "optB88-vdW": 0.69, "RPBE": 1.07}}, "top_above_the_free_molecule_eV": {"covered": {"rev-vdW-DF2": 0.06, "r²SCAN+rVV10": -0.09, "optB88-vdW": 0.03, "RPBE": 1.09, "range": "1.18 eV, 372% of their mean size (0.15 eV without RPBE)", "signs": "differ"}, "clean": {"rev-vdW-DF2": -1.16, "r²SCAN+rVV10": -1.42, "optB88-vdW": -1.07, "RPBE": 0.0}}, "top_above_the_products_eV": {"covered": {"rev-vdW-DF2": 1.26, "r²SCAN+rVV10": 1.41, "optB88-vdW": 1.28, "RPBE": 1.13, "range": "0.28 eV, 22% of their mean size (0.15 eV without RPBE)"}, "clean": {"rev-vdW-DF2": 2.0, "r²SCAN+rVV10": 2.12, "optB88-vdW": 2.18, "RPBE": 2.55}}, "reaction_energy_eV": {"covered": {"rev-vdW-DF2": -0.56, "r²SCAN+rVV10": -0.68, "optB88-vdW": -0.52, "RPBE": -0.25, "range": "0.43 eV, 86% of their mean size (0.16 eV without RPBE)", "signs": "agree"}, "clean": {"rev-vdW-DF2": -1.4, "r²SCAN+rVV10": -1.49, "optB88-vdW": -1.49, "RPBE": -1.48}}, "rise_of_the_top_from_the_clean_face_eV": {"rev-vdW-DF2": 1.22, "r²SCAN+rVV10": 1.33, "optB88-vdW": 1.11, "RPBE": 1.09, "range": "0.24 eV, 20% of their mean size (0.22 eV without RPBE)", "signs": "agree"}, "rates": {"about": "By transition-state theory, at kT/h over the highest in free energy of the top and the two sides, with no tunnelling, diffusion or count of equivalent paths. Where two fragments meet, a constant is per site, and is to be multiplied by both coverages. The adsorbate's atoms vibrate harmonically on a rigid slab, with imaginary modes and those under 50 cm⁻¹ raised to that, which understates the entropy of what is loosely bound. They leave out the layer's own vibrations and the entropy of its arrangements.", "°C": [200, 300, 400], "forward": {"rev-vdW-DF2_zero_point_change_to_the_top_eV": -0.22, "rev-vdW-DF2_prefactor_over_the_top_at_300_°C_per_s": "6.8e+12", "log10_rate_constant_per_s": {"rev-vdW-DF2": [7.6, 8.6, 9.3], "r²SCAN+rVV10": [7.3, 8.3, 9.1], "optB88-vdW": [7.0, 8.1, 8.8], "RPBE": [5.7, 7.0, 8.0], "range": [1.9, 1.6, 1.3], "range_without_RPBE": [0.6, 0.5, 0.5]}}, "backward": {"rev-vdW-DF2_zero_point_change_to_the_top_eV": -0.09, "rev-vdW-DF2_prefactor_over_the_top_at_300_°C_per_s": "4.0e+13", "log10_rate_constant_per_s": {"rev-vdW-DF2": [1.0, 3.3, 4.9], "r²SCAN+rVV10": [-0.6, 1.9, 3.7], "optB88-vdW": [0.8, 3.1, 4.8], "RPBE": [2.4, 4.5, 5.9], "range": [3.0, 2.6, 2.2], "range_without_RPBE": [1.6, 1.4, 1.2]}}, "from_the_gas": {"about": "Of an ideal gas that is trapped at every collision, and then either leaves or takes this step, on 15 sites a nm². It assumes a free way to where the path begins, which may be a ready hole in the layer, so the real chance may be orders of magnitude lower.", "collisions_per_site_and_s_at_10_Pa": [12000.0, 11000.0, 10000.0], "log10_chance_per_collision_if_the_way_in_is_free": {"rev-vdW-DF2": [-3.5, -3.5, -3.4], "r²SCAN+rVV10": [-1.8, -2.1, -2.3], "optB88-vdW": [-3.2, -3.3, -3.3], "RPBE": [-14.5, -12.6, -11.2], "range": [12.7, 10.5, 8.9], "range_without_RPBE": [1.7, 1.4, 1.1]}}}, "in_rev-vdW-DF2": {"apart": {"HCOOH*": "O to 2 Mo", "H*": "H to 3 Mo", "HCOO*": "O to 1 Mo (×2)"}, "along_the_path": {"before": {"eV_against_the_top_on_the_structures_mesh": -0.74, "parting_O4–H5_Å": 1.01, "bonded": "O to 2 Mo"}, "top": {"eV_against_the_top_on_the_structures_mesh": 0.0, "parting_O4–H5_Å": 1.26, "bonded": "O to 2 Mo"}, "after": {"eV_against_the_top_on_the_structures_mesh": -0.85, "parting_O4–H5_Å": 2.99, "bonded": "O to 3 Mo; H to 2 Mo"}}, "at_the_top": {"bonds_to_the_slab_Å": {"O1–Mo(s)": [2.26, 2.36]}, "own_bonds_Å": {"O1–C2": 1.29, "C2–H3": 1.1, "C2–O4": 1.25}, "bader_charge_e": -0.35, "bader_charges_e": {"O1": -1.2, "C2": 1.56, "H3": 0.13, "O4": -1.05, "H5": 0.2}, "work_function_eV": {"the_layer_alone": 5.55, "with_it": 5.36}, "wavenumbers_cm-1": "1204i 72 136 146 206 238 290 703 819 963 1048 1261 1316 1562 2994", "to_the_nearest_spectators_Å": ["H5–F(l) 2.62", "O4–F(l) 2.65", "O1–F(l) 2.84"], "structure_Å": "O1 0.00 0.00 1.03; C2 -0.49 -0.78 1.94; H3 0.11 -0.95 2.84; O4 -1.59 -1.36 1.81; H5 -1.93 -1.37 0.60; Mo(s) -0.99 0.82 -0.83; Mo(s) 0.97 -0.94 -0.90; F(l) -2.86 1.07 0.34; F(l) -3.13 -3.50 1.55; F(l) 1.22 2.53 1.47"}}, "notes": ["In RPBE the reactant lies above the free molecule at this structure, so barriers and rates from that state mean little there."], "doubts": ["The barrier to getting through the layer from the gas has no estimate here, and may be what limits this step."], "run_times": ["a search for a fragment's layers with the learned potential PET-MAD (92 atoms): 2,393 s on 16 vCPUs (AMD EPYC).", "anneals by molecular dynamics, and relaxations with a learned potential, and not DFT (78 atoms): 131 s on one shared H100.", "relaxations with a learned potential, and not DFT (78 atoms): 2 s on one shared H100.", "rev-vdW-DF2 relaxation of a slab in our DFT code, 4 runs (78 atoms): 88 to 220 s each on 16 vCPUs (AMD EPYC).", "rev-vdW-DF2 single point on a slab in our DFT code, with a search for lower electronic states, 3 runs (78 to 83 atoms): 23 to 538 s each on 16 vCPUs (AMD EPYC).", "a search for a fragment's poses with the learned potential PET-MAD (71 atoms): 361 s on 16 vCPUs (Intel Xeon).", "a search for a step's saddles with the learned potential PET-MAD, 2 runs (71 to 83 atoms): 892 to 1,397 s each on 16 vCPUs (AMD EPYC, Intel Xeon).", "a search for a fragment's poses among spectators with the learned potential PET-MAD (83 atoms): 294 s on 16 vCPUs (AMD EPYC).", "rev-vdW-DF2 search for a saddle and its ends in our DFT code, with the learned potential PET-MAD choosing the steps (83 atoms): 1,061 s on 16 vCPUs (AMD EPYC).", "r²SCAN+rVV10 single point on a slab in our DFT code, with a search for lower electronic states, 2 runs (78 to 83 atoms): 165 to 198 s each on 16 vCPUs (AMD EPYC).", "optB88-vdW single point on a slab in our DFT code, with a search for lower electronic states, 2 runs (78 to 83 atoms): 60 to 85 s each on 16 vCPUs (AMD EPYC).", "RPBE single point on a slab in our DFT code, with a search for lower electronic states, 2 runs (78 to 83 atoms): 56 to 68 s each on 16 vCPUs (AMD EPYC).", "rev-vdW-DF2 force constants of an adsorbate by finite differences in our DFT code (83 atoms): 1,014 s on 16 vCPUs (Intel Xeon)."]}